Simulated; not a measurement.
{"formula": "LiNb3O8", "space_group": "Cmcm", "property": "point defect", "of": {"defect": "Nb vacancy", "site": ["Nb", "8f", 0, 0.1274, 0.5562]}, "method": {"name": "r²SCAN supercell at one k-point, searched from several starting structures in PBEsol, corrected for its size, and set against HSE06's band edges", "program": "VASP 6.6.1, with our DFT code for the band edges and the permittivity, and pydefect 0.10.1 for the correction"}, "notes": ["The remaining notes are on the crystal's structure and ground state.", "In a wide-gap oxide of Ti, V, Nb, Ta, Mo or W, the gap in r²SCAN is typically 0 to 15% below the measured edge of absorption, by our tests."], "caution": "Some of these results are doubtful; see the notes after them.", "structure": {"cell": {"a": 3.804, "b": 20.675, "c": 8.832}, "sites": [["Li", "4c", 0, 0.0139, 0.25], ["Nb", "4c", 0, 0.2596, 0.25], ["Nb", "8f", 0, 0.1274, 0.5562], ["O", "4c", 0, 0.788, 0.25], ["O", "4c", 0, 0.9208, 0.25], ["O", "8f", 0, 0.0645, 0.0746], ["O", "8f", 0, 0.2039, 0.0919], ["O", "8f", 0, 0.3469, 0.0909]], "relaxed_in": "r²SCAN", "starting_structure": "a guess, made by putting other elements into another crystal's structure, and relaxing or resizing it with learned potentials"}, "values": {"stable_charges": null, "transition_levels": null}, "ground_state": {"method": "r²SCAN", "program": "our DFT code", "energy_above_hull_meV_per_atom": 36, "magnetic_order": "none"}, "notes_on_the_results": {"notes": ["Charges from +3 to −5 were calculated, in a supercell of 72 atoms whose images lie 9.6 Å apart. There, at one mean-value k-point, away from Γ, VASP relaxed 81 defect structures with PBEsol, and then, with r²SCAN, the best at each charge that the defect held. A relaxation stops, often at its first step in the second functional, once it is predicted to gain under 4 meV more in the first or 8 meV in the second, and that gain is counted. One that runs out of steps may have up to 50 meV left. The size correction (after Kumagai and Oba) uses a static permittivity of 7 to 22 by axis. Of two sites it is on the one that is lowest at a charge of −5, by 0.41 eV in PBEsol. Its other charges were started only there, and on another site its levels may differ.", "The band edges are HSE06's, by our DFT code, 4.1 eV apart. Aligned by the mean electrostatic potential, HSE06's valence-band top lies 0.70 eV below r²SCAN's, and its conduction-band bottom 0.36 eV above r²SCAN's, whose gap is 3.09 eV with the supercell's settings. Unless it is said below, a deep level stays put while those edges move, so its depth changes by that edge's shift.", "The defect's levels aren't settled, since at a charge of −1 a run didn't finish or didn't settle.", "The study goes on without counting those runs of the defect, so none of the numbers below is settled. As the Fermi level rises through the gap, the defect's charge goes from +3 to 0, then −1, then −2, then −5. (+3/0) lies 1.50 eV above the valence-band top and 2.65 eV below the conduction-band bottom. It takes more than one electron at once (negative U), and there the charge +2 lies 0.29 eV higher and +1 lies 0.65 eV higher. (0/−1) lies 1.99 eV above the valence-band top and 2.16 eV below the conduction-band bottom. (−1/−2) lies 2.00 eV above the valence-band top and 2.15 eV below the conduction-band bottom. (−2/−5) lies 2.91 eV above the valence-band top and 1.23 eV below the conduction-band bottom. It takes more than one electron at once (negative U), and there the charge −3 lies 0.14 eV higher and −4 lies 0.36 eV higher.", "At a charge of −5, one O atom nearby moves 2.2 Å away from the site, and then has 1 Nb at 1.87 Å and 2 Li at 2.02 to 2.04 Å, while one other O atom moves 1.2 Å. At a charge of −2, with one unpaired electron and 93% of the atoms' spin on two O, one Li atom nearby moves 3.9 Å, into the empty site, and then has 5 O at 1.81 to 2.13 Å, and two O have formed a bond of 1.34 Å. At a charge of −1, one Li atom nearby moves 3.9 Å, into the empty site, and then has 5 O at 1.78 to 2.15 Å, and 3 atoms have between them formed 2 O–O bonds of 1.48 Å. At a charge of 0, with one unpaired electron and 93% of the atoms' spin on three O, one Li atom nearby moves 3.9 Å, into the empty site, and then has 4 O at 1.79 to 2.13 Å, and 3 atoms have between them formed 2 O–O bonds of 1.35 to 1.38 Å. At a charge of +3, with two unpaired electrons and 84% of the atoms' spin on four O, one O atom nearby moves 2.4 Å, into the empty site, and then has 2 O at 1.33 to 1.38 Å, and 5 atoms have between them formed 3 O–O bonds of 1.32 to 1.38 Å.", "Formation energy, not settled: 5.42 eV with the Fermi level in mid-gap (1.07 eV at the valence-band top and −2.43 eV at the conduction-band bottom), under the conditions of growth that favour the defect most, with a chemical potential, counted from the element at 0 K, of −7.36 eV for Nb, in equilibrium with O₂ gas at 1000 K and 1 bar and solid Nb₂O₅ from the Materials Project. Under the conditions that favour it least, it costs 5.24 eV more. Where the energy is below zero, the defect would form until it had moved the Fermi level. These energies put the crystal 22 meV per atom above its competing phases of other formulas, which is within the functional's error, so it is taken as level with them, which narrows the chemical potentials' range or fixes them.", "At a charge of −1 the defect can capture an electron from the conduction-band bottom, which frees 2.15 eV. Its luminescence isn't settled, since with the atoms held the charge of −2 didn't stay on the defect, so these numbers are only for information. The atoms then move, by 6.5 amu^½ Å in mass-weighted distance, and give 2.35 eV to phonons, which is more than that, so it gives off no light. Of that relaxation, 0.23 eV is the correction for the cell's size, mostly for the ions' polarisation beyond it. The motion and its forces are only those within the cell. By the forces that set off that motion, the phonons' mean energy is 11 meV, and so the Huang–Rhys factor is 213. The two states' parabolas cross 0.00 eV up, which is the classical barrier to capture without light. Any error in HSE06's gap passes into these energies.", "At a charge of −1 and −3 at least one starting structure didn't settle, or rearranged the whole cell, and is left out. At a charge of −3 or above, the vacancy's holes can bond the anions around it in many ways. So further starting structures brought those anions together, or moved one towards the empty site. The most promising new structures, if any, were also relaxed in r²SCAN, and count where it finds them clearly lower. A still lower one isn't ruled out. At a charge of −5 the correction for the cell's size is 2.2 eV. It takes the charge as a point, and hasn't been tested here at so high a charge, so what rests on that state is less sure than usual.", "Each charge's spin was chosen at a k-point that splits degenerate levels, and in PBEsol unless another came close there, so a higher one may be the true one. At a charge of −2, −1 and 0 it has in effect become Li on Nb's site beside a vacancy of Li. No barrier to that change was calculated, so a plain vacancy may persist, with other levels. Only the nearest neighbours are listed, so longer bonds may be left out.", "The remaining notes are on the crystal's structure and ground state.", "The crystal lies 36 meV per atom above another structure of this formula, a measured one (COD 9015591) in space group P2_1/c."], "on_the_method": {"known_error": "This sort of defect wasn't checked systematically, but donors' levels deeper than 0.1 eV were 0.4 eV from measured ones on average, and anion vacancies' 0.6 eV; formation energies were 0.5 eV off for Schottky and Frenkel pairs, nearly all in halides, and a like calculation of neutral oxygen vacancies was 0.8 eV off."}}, "run_times": {"this_property": ["Our DFT code, r²SCAN single point (24 atoms, 36 k-points): 11 s on 4 vCPUs (AMD EPYC).", "Our DFT code, HSE06 single point with band energies (24 atoms, 36 k-points, bands at 1 k-point): 84 s on 16 vCPUs (AMD EPYC).", "Our DFT code, r²SCAN single point with band energies (24 atoms, 80 k-points, bands at 4 k-points): 22 s on 4 vCPUs (AMD EPYC).", "Our DFT code, r²SCAN DFPT Γ-point phonons, permittivity and Born charges with their ground state (24 atoms, 36 k-points, further k-points of its own for the field's response): 49 s on 16 vCPUs (AMD EPYC).", "pydefect, finite-size charge corrections, 94 runs: 2 to 4 s each on 4 vCPUs, summing to 4.3 min.", "Its runs, timed or not, include those on the perfect crystal, and any on an element, but not those behind its hull of competing phases."]}}